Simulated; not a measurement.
{"material": "A free film of monoclinic (P2₁/c) ZrO2 with (-111) faces, 4 layers of cations thick, at its crystal's own lattice, bare", "series": ["A free film of monoclinic (P2₁/c) ZrO2 with (-111) faces, at its crystal's own lattice, bare. What changes is the thickness.", "A free film of a compound in the phase monoclinic (P2₁/c) with (-111) faces, 4 layers of cations thick, at its crystal's own lattice, bare. What changes is the compound.", "A free film of ZrO2 with faces that come from the fluorite cube's {111}, 4 layers of cations thick, at its crystal's own lattice, bare. What changes is the phase and its face."], "method": "Plane-wave PAW DFT in VASP 6.6.1, with static nuclei and a 600 eV cutoff, on a neutral periodic film of Zr16O32 with 14 Å of vacuum and a dipole correction. It was cut from the crystal's r²SCAN+rVV10 structure (indexed on a cell of 5.130, 5.234 and 5.291 Å at 90.0°, 99.1° and 90.0°), with a face of 6.760 × 7.328 Å at 63.6°. Energies are on a 1×2 k-mesh that is shifted off Γ. Levels are on a 2×2 one with Γ, which can miss a band's edge, and so are HSE06's energies, as differences from r²SCAN+rVV10's. One-shot HSE06 is HSE06's energy and levels on r²SCAN+rVV10's orbitals, without self-consistency. There is no vibrational energy, substrate or electrode. The learned potential PET-MAD, with an electrostatic term of ours, relaxed 260 arrangements of a face on 1 cut between the layers of cations, with the inside held, and then 10 whole films. It also relaxed 3 starts made from the forms that like films take at another thickness or strain, in a smaller cell or in a like compound. With steps from PET-MAD, r²SCAN+rVV10 relaxed 1 structure. No larger cell was searched, and no other phase unless this film or a like one fell into it. Every atom was free, with no symmetry. The other functionals' values are single points on that structure and on its crystal's. By our own marks, a film keeps its phase if at most a twentieth of its middle layers' bonds break, as few are new, and as vectors they lie within 0.42 Å of the crystal's on average. A bond that moves by over 1.2 Å counts as broken.", "known_errors": ["r²SCAN+rVV10's bare surface energies, as means over Wulff shapes, against 17 measured on oxides, nearly all by calorimetry on powders: 28% off on average (our mark is 25%), and 7 are too large in size; the changes between them are 79% off (mark 50%), and 37 of 49 go the right way. This missed our marks. The measurements disagree too: monoclinic ZrO2 has 3.45 J/m² by its heat of solution (Radha et al., 2009), and 1.93 by that of adsorbing water (Drazin and Castro, 2015).", "r²SCAN+rVV10's shifts of the outer atoms, against 18 from diffraction on TiO2, Al2O3, MgO and ZnO: 64% off on average (our mark is 40%), and 12 are too large in size; 16 of 18 have the right sign. This missed our marks.", "The crystals' ionisation energies in HSE06, one-shot or self-consistent, against 9 from photoemission on oxides and GaN: 7% off on average (our mark is 10%), and 3 are too large in size; the changes between them are 71% off (mark 50%), and 24 of 27 go the right way. This missed our marks.", "A search with twice the effort, from another seed, found a lower form, by over 0.02 J/m², in 0 of 40 bare films that keep their phase. The largest gain was 0.00 J/m², or 0% of their mean surface energy.", "The records give the forms so found, but a film with no such start may have missed as much.", "In PBEsol, Quantum ESPRESSO's energies for each area differ from VASP's by 1.1% on average, in 82 of our bare films.", "On average over the 319 of our bare ZrO2 films that had both, one-shot HSE06 differs from self-consistent HSE06 by 0.2% in the energy for each area, +0.05 eV (+0.6%) in the ionisation energy and +0.12 eV (+2.4%) in the gap."], "thickness_at_the_crystal's_density_nm": 1.26, "r²SCAN+rVV10_phase": "Of the 78 bonds that its middle has as cut, it has broken 0, and it has made 0 new. As vectors they lie 0.08 Å from the crystal's. The coordination there is 6.8. So it keeps its phase.", "energies": {"about": "The film's energy over that of its crystal, for the area of its two faces, so it's their mean.", "surface_energy_J_per_m2": {"r²SCAN+rVV10": 1.36, "r²SCAN": 1.139, "PBEsol": 1.081, "LDA": 1.294, "one-shot HSE06": 1.042, "HSE06": 1.041, "spread_as_percent_of_the_main_value": 23}, "the_compound's_usual_phase": "monoclinic (P2₁/c)", "the_film's_energy_over_that_phase's_crystal_meV_per_cation": {"r²SCAN+rVV10": 471.0, "r²SCAN": 394.3, "PBEsol": 374.4, "LDA": 447.9, "one-shot HSE06": 360.9, "HSE06": 360.5}}, "r²SCAN+rVV10_stress": {"about": "The film's stress beyond its crystal's, as the mean of its two faces. It's positive where a face would shrink, and x is along the cell's first axis.", "surface_stress_N_per_m": {"xx": 3.64, "yy": 2.19, "xy": 0.16}}, "levels_eV": {"the_top's_vacuum_over_the_bottom's": {"r²SCAN+rVV10": 0.0, "r²SCAN": 0.0, "PBEsol": 0.0, "LDA": 0.0, "HSE06": 0.0}, "about_the_edges": "Against the vacuum beside each face. The film's own edges are its last filled and first empty levels, wherever in the film they lie. The crystal's edges are those of the bulk, placed by the mean potential at the middle layers' cations, so they leave out surface states and confinement.", "the_film's_own_edges": {"r²SCAN+rVV10": {"top": {"ionisation_energy": 6.84, "electron_affinity": 2.87}, "bottom": {"ionisation_energy": 6.84, "electron_affinity": 2.87}, "gap": 3.97}, "one-shot HSE06": {"top": {"ionisation_energy": 7.59, "electron_affinity": 2.43}, "bottom": {"ionisation_energy": 7.59, "electron_affinity": 2.43}, "gap": 5.16}, "HSE06": {"top": {"ionisation_energy": 7.54, "electron_affinity": 2.48}, "bottom": {"ionisation_energy": 7.54, "electron_affinity": 2.48}, "gap": 5.05}}, "the_crystal's_edges": {"r²SCAN+rVV10": {"top": {"ionisation_energy": 7.16, "electron_affinity": 3.01}, "bottom": {"ionisation_energy": 7.16, "electron_affinity": 3.01}, "gap": 4.15}, "one-shot HSE06": {"top": {"ionisation_energy": 7.89, "electron_affinity": 2.58}, "bottom": {"ionisation_energy": 7.89, "electron_affinity": 2.58}, "gap": 5.31}, "HSE06": {"top": {"ionisation_energy": 7.85, "electron_affinity": 2.63}, "bottom": {"ionisation_energy": 7.85, "electron_affinity": 2.63}, "gap": 5.22}}}, "r²SCAN+rVV10_structure": {"about": "Coordinations are Hoppe's effective ones, with their weighted bond lengths. An anion's charge is Bader's, with its hydrogens'. A face's anions are those down to 1.2 Å under its outer layer of cations.", "space_group_within_0.05_A": "P-1", "its_cut_leaves_two_like_faces": true, "the_crystal": {"coordination": 6.7, "bond_A": 2.143, "bader_charge_e": 2.68, "anions": ["4 O on 3 cations at 2.10 Å, -1.31 e", "4 O on 4 cations at 2.21 Å, -1.36 e"]}, "layers_of_cations_from_the_top": {"coordination": [5.8, 6.8, 6.8, 5.8], "bond_A": [2.123, 2.143, 2.143, 2.123], "bader_charge_e": [2.64, 2.68, 2.68, 2.64]}, "spacings_between_them_A": [3.178, 3.169, 3.179], "their_changes_from_the_crystal's_percent": [0.6, 0.3, 0.6], "each_face's_anions_and_any_foreign_ones_inside": {"top": ["1 O on 2 cations at 1.98 Å, -1.21 e", "4 O on 3 cations at 2.15 Å, -1.34 e", "2 O on 4 cations at 2.20 Å, -1.36 e"], "bottom": ["1 O on 2 cations at 1.98 Å, -1.21 e", "4 O on 3 cations at 2.15 Å, -1.34 e", "2 O on 4 cations at 2.20 Å, -1.37 e"]}, "cell_A": [[6.76, 0.0, 0.0], [3.255, 6.566, 0.0], [0.0, 0.0, 26.0]], "fractional_positions": {"O": "0.0794 0.5897 0.7304; 0.4580 0.7211 0.7135; 0.9919 0.2320 0.7097; 0.6934 0.8986 0.6950; 0.4253 0.2619 0.6860; 0.1017 0.9061 0.6552; 0.6559 0.4303 0.6477; 0.0094 0.5576 0.6345; 0.3963 0.9754 0.6100; 0.7560 0.0855 0.5950; 0.3109 0.6087 0.5868; 0.9971 0.2559 0.5682; 0.7191 0.6343 0.5530; 0.4042 0.2792 0.5353; 0.9604 0.8050 0.5274; 0.3249 0.9222 0.5135; 0.6975 0.3375 0.4866; 0.0621 0.4547 0.4726; 0.6182 0.9806 0.4647; 0.3033 0.6254 0.4470; 0.0255 0.0038 0.4319; 0.7115 0.6511 0.4133; 0.2663 0.1744 0.4050; 0.6263 0.2842 0.3901; 0.0126 0.7029 0.3655; 0.3665 0.8299 0.3523; 0.9206 0.3541 0.3449; 0.5967 0.9984 0.3138; 0.3288 0.3617 0.3051; 0.0304 0.0281 0.2903; 0.5644 0.5389 0.2865; 0.9431 0.6703 0.2696", "Zr": "0.8249 0.5749 0.6964; 0.3378 0.0188 0.6858; 0.2888 0.5767 0.6755; 0.7788 0.1265 0.6750; 0.1202 0.9429 0.5736; 0.6368 0.3994 0.5653; 0.0765 0.4948 0.5578; 0.6012 0.9431 0.5471; 0.4212 0.3165 0.4530; 0.9459 0.7648 0.4423; 0.3855 0.8604 0.4347; 0.9023 0.3168 0.4264; 0.2435 0.1336 0.3250; 0.7335 0.6836 0.3245; 0.6846 0.2412 0.3142; 0.1975 0.6851 0.3036"}}, "run_times": ["a crystal's r²SCAN+rVV10 relaxation in VASP, with steps from PET-MAD (12 atoms): 274 s on 16 vCPUs (AMD EPYC).", "a search of the faces with the learned potential PET-MAD, 2 runs (48 atoms): 173 to 255 s each on 16 vCPUs (AMD EPYC, Intel Xeon).", "a film's r²SCAN+rVV10 relaxation in VASP, with steps from PET-MAD (48 atoms): 447 s on 16 vCPUs (AMD EPYC).", "relaxations with the learned potential PET-MAD (48 atoms): 54 s on 8 vCPUs (AMD EPYC).", "a film's single points in VASP, in r²SCAN+rVV10, r²SCAN, PBEsol and the LDA, with Bader's charges by critic2 (48 atoms): 638 s on 16 vCPUs (Intel Xeon).", "a film's one-shot HSE06 single point in VASP, after one in r²SCAN+rVV10 (48 atoms): 716 s on 16 vCPUs (AMD EPYC).", "a film's HSE06 single point in VASP, after one in r²SCAN+rVV10 (48 atoms): 5,255 s on 32 vCPUs (AMD EPYC).", "a crystal's single points in VASP, in r²SCAN+rVV10, r²SCAN, PBEsol and the LDA, with Bader's charges by critic2 (12 atoms): 253 s on 8 vCPUs (AMD EPYC).", "a crystal's one-shot HSE06 single point in VASP, after one in r²SCAN+rVV10, 2 runs (12 atoms): 197 to 276 s each on 8 vCPUs (AMD EPYC).", "a crystal's HSE06 single point in VASP, after one in r²SCAN+rVV10, 2 runs (12 atoms): 1,028 to 1,148 s each on 32 vCPUs (AMD EPYC).", "a crystal's single points in VASP, in r²SCAN+rVV10, r²SCAN, PBEsol and the LDA, with Bader's charges by critic2 (12 atoms): 179 s on 16 vCPUs (AMD EPYC)."]}